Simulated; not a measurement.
{"formula": "RbGd2CuSe4", "space_group": "Cmcm", "property": "dielectric response", "method": {"name": "r²SCAN+rVV10 finite displacements for the vibrations and the Born charges, by forces and Berry phases, and PBEsol perturbation theory for the electronic permittivity, at 0 K, in its magnetic order", "program": "dft", "known_error": "In our tests on magnetic insulators, nearly all with a U, PBEsol's electronic permittivity on its own structures was typically 17% above the measured one (17 crystals, whose mean errors ran from 5 to 40%), and in CrN, where it stood in as it does here, both permittivities were about 35% above those of one measured film."}, "notes": ["The indices and the reflectance, at normal incidence, hold well below the gap and above the vibrations, and the polarisability is by Clausius and Mossotti's relation. A single permittivity is a mean over directions, and the single index and the reflectance follow from the mean electronic permittivity. The principal indices are listed lowest first, and the birefringence is their spread.", "Tensors have x along a and y in the plane of a and b, and a Born tensor is that of the atom at its site's listed position, with a row for each direction of the field. An element's sites are numbered in the structure's order.", "The listed frequencies are harmonic, at Γ and transverse, with each degenerate set given once. Stability away from Γ wasn't calculated.", "The remaining notes are on the crystal's structure and ground state.", "r²SCAN+rVV10 can choose the wrong magnetic order, or give one to a crystal that really has none."], "caution": "Some of these results are doubtful; see the notes after them.", "values": {"static_permittivity": 15.4, "electronic_permittivity": 8.03, "ionic_permittivity": 7.33, "refractive_index": 2.83, "principal_refractive_indices": [2.651, 2.872, 2.97], "birefringence": 0.319, "reflectance_below_the_gap": 0.229, "electronic_polarisability_Å3_per_formula_unit": 35.4, "static_permittivity_tensor": [[16.4, 0, 0], [0, 12.5, 0], [0, 0, 17.2]], "electronic_permittivity_tensor": [[8.25, 0, 0], [0, 7.03, 0], [0, 0, 8.82]], "born_charges_e": [{"site": "Rb", "mean": 1.22, "tensor": [[1.04, 0, 0], [0, 1.49, 0], [0, 0, 1.13]]}, {"site": "Gd", "mean": 4.0, "tensor": [[4.26, 0, 0], [0, 3.49, -0.03], [0, 0.38, 4.24]]}, {"site": "Cu", "mean": 0.47, "tensor": [[0.6, 0, 0], [0, 0.45, 0], [0, 0, 0.37]]}, {"site": "Se1", "mean": -2.83, "tensor": [[-3.65, 0, 0], [0, -3.18, 1.02], [0, 0.87, -1.65]]}, {"site": "Se2", "mean": -2.19, "tensor": [[-1.6, 0, 0], [0, -1.37, 0], [0, 0, -3.59]]}, {"site": "Se3", "mean": -2.34, "tensor": [[-2.46, 0, 0], [0, -2.18, 0.43], [0, 0.58, -2.37]]}], "infrared_active_frequencies_cm-1": [29, 63, 68, 73, 74, 81, 92, 100, 108, 117, 127, 141, 152, 156, 157, 166, 167, 173, 179, 200, 209], "permittivity_that_each_adds": [0.52, 0.12, 0.09, 0.04, 0.44, 0.01, 0.01, 0.0, 0.28, 0.6, 1.59, 0.94, 0.32, 0.06, 0.9, 1.15, 0.17, 0.01, 0.06, 0.0, 0.02], "other_optical_frequencies_cm-1": [39, 49, 61, 65, 68, 69, 77, 93, 98, 99, 108, 108, 121, 127, 138, 143, 145, 170, 170, 179, 179, 192, 193, 197], "highest_polar_longitudinal_frequency_cm-1": 213}, "structure": {"cell": {"a": 4.139, "b": 14.245, "c": 14.341}, "sites": [["Rb", "4c", 0, 0.1089, 0.25], ["Gd", "8f", 0, 0.3655, 0.0627], ["Cu", "4c", 0, 0.8372, 0.25], ["Se", "4a", 0, 0, 0], ["Se", "4c", 0, 0.4293, 0.25], ["Se", "8f", 0, 0.2633, 0.6117]], "relaxed_in": "r²SCAN+rVV10", "starting_structure": "a measured one from the Crystallography Open Database"}, "ground_state": {"method": "r²SCAN+rVV10", "program": "dft", "energy_above_hull_meV_per_atom": 0, "magnetic_order": "antiferromagnetic"}, "notes_on_the_results": {"notes": ["Perturbation theory here doesn't take r²SCAN with spin, so the electronic permittivity is PBEsol's, on the same structure. HSE06 gave no electronic permittivity. The response to a field didn't converge with the k-points of our usual mesh, and no finer one was run. So PBEsol stood in for HSE06. In our tests PBEsol+U's value was 8 to 34% above HSE06's in seven magnets, and 81% in one with a narrow gap, so it doesn't compare well with another crystal's in HSE06.", "Of the 7.33 that the ions add to the mean permittivity, 1.59 comes from the vibration at 127 cm⁻¹ (kinetic energy 82% Se and 18% Gd), 1.15 from that at 166 cm⁻¹ (67% Se, 19% Gd and 14% Cu) and 0.94 from that at 141 cm⁻¹ (78% Se and 16% Gd). The lowest vibration that adds 0.1 or more is at 29 cm⁻¹ (44% Gd, 42% Se and 13% Rb), and adds 0.52. The polar vibrations' mean frequency, weighted by what each adds and taken over inverse squares, is 82 cm⁻¹.", "The lowest optical vibration's kinetic energy is 44% Gd, 42% Se and 13% Rb, and the highest one's 72% Se and 20% Gd.", "With so narrow a gap the electronic permittivity can be far off.", "The structure's symmetry forbids piezoelectricity.", "For comparison, the crystal was relaxed again and calculated wholly in PBEsol, without dispersion forces. Its volume there is 2.0% smaller. Its gap on the k-mesh is then 0.87 eV. That gives a mean electronic permittivity of 8.10 and a static one of 15.7, with the lowest vibration at 28 cm⁻¹. That relaxation, and any run in PBEsol with phonons or Berry phases, count in this record's times, but not in its values.", "A separate calculation in HSE06, on the structure that is given, and free to go on to a finer k-mesh, gave a mean electronic permittivity of 6.14.", "The remaining notes are on the crystal's structure and ground state.", "At its size, the gap in r²SCAN+rVV10 is typically 20 to 40% too narrow, by our tests, and can be under half the real one."]}, "run_times": {"this_property": ["r²SCAN+rVV10 finite-difference Γ-point phonons with their ground state (16 atoms, 80 k-points, spin-polarised): 16 min on 16 vCPUs (AMD EPYC).", "r²SCAN+rVV10 single point with Berry-phase polarisation, 20 runs (16 atoms, 243 k-points, spin-polarised): 47 s to 3.0 min each on 16 vCPUs, summing to 34 min.", "HSE06 single point (16 atoms, 24 k-points, spin-polarised): 1.9 min on 16 vCPUs (AMD EPYC).", "HSE06 DFPT permittivity and Born charges with their ground state (16 atoms, 24 k-points, spin-polarised): 54 min on 32 vCPUs (AMD EPYC).", "PBEsol single point, 3 runs (16 atoms, spin-polarised): from 28 s (24 k-points) to 68 s (96 k-points) on 4 vCPUs (AMD EPYC), summing to 2.6 min.", "PBEsol single point with band energies, 4 runs (16 atoms, 96 k-points, spin-polarised): from 22 s (bands at 8 k-points) to 66 s (bands at 84 k-points) on 16 vCPUs (AMD EPYC), summing to 2.7 min.", "PBEsol DFPT permittivity and Born charges with their ground state (16 atoms, 80 k-points, further k-points of its own for the field's response, spin-polarised): 4.8 min on 16 vCPUs (AMD EPYC).", "PBEsol relaxation (16 atoms, 48 k-points, spin-polarised, 5 steps): 27 s on 16 vCPUs (AMD EPYC).", "PBEsol DFPT Γ-point phonons, permittivity and Born charges with their ground state (16 atoms, 80 k-points, further k-points of its own for the field's response, spin-polarised): 7.9 min on 16 vCPUs (AMD EPYC).", "Together these used 47 vCPU-hours."]}}